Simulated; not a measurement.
{"material": "an amorphous solid of 67.5% SiO₂, 32.5% Na₂O by moles", "nominal_atomic_percent": {"Na": 21.67, "O": 55.83, "Si": 22.5}, "how_its_cells_were_made": "The learned potential PET-MAD-S 1.6 cooled 6 melts of about 102 atoms (starting temperature 3400 to 4200 K) at 75 to 93 K/ps, with its pressure corrected to DFT's, to 45% of their starting temperature, and then to 300 K in a few ps. VASP, in r²SCAN+rVV10 without spin, then relaxed each glass's atoms and volume at 0 K. Springs kept the hot anions from pairing. So fast a quench leaves more disorder than a real glass has, and the composition may really crystallise or unmix.", "cell": "Number 2 of 6. One cell's values scatter about the glass's.", "atoms_in_the_cell": {"Na": 22, "O": 57, "Si": 23}, "structure": {"method": "A learned potential's quench, last relaxed in r²SCAN+rVV10 by our DFT code.", "cubic_cell_side_angstrom": 11.143, "positions_angstrom": {"Na": [[10.38, 9.3, 3.27], [10.06, 0.86, 10.82], [0.51, 5.11, 11.03], [4.92, 1.74, 4.4], [1.67, 7.09, 2.17], [3.02, 8.4, 10.28], [0.38, 10.31, 7.96], [6.29, 2.94, 2.11], [2.29, 0.08, 10.07], [4.44, 5.04, 10.97], [0.04, 7.43, 8.6], [4.68, 2.85, 9.05], [6.42, 5.77, 7.4], [4.78, 9.67, 4.5], [4.48, 1.1, 1.24], [0.98, 2.12, 2.04], [9.21, 3.49, 1.71], [10.14, 6.92, 5.25], [5.26, 8.57, 1.7], [7.84, 6.51, 2.24], [3.74, 7.3, 4.24], [2.9, 0.92, 7.14]], "O": [[2.66, 5.11, 1.34], [7.39, 8.07, 0.12], [1.04, 9.35, 1.53], [0.89, 3.71, 6.09], [9.44, 3.19, 7.47], [9.99, 1.16, 5.87], [8.68, 7.84, 3.93], [0.61, 2.32, 10.76], [8.12, 1.87, 0.52], [2.66, 2.08, 9.0], [0.31, 1.59, 8.09], [6.78, 5.75, 10.37], [6.2, 0.79, 2.91], [9.12, 0.73, 8.38], [8.28, 4.96, 5.87], [9.8, 8.9, 0.84], [7.03, 9.9, 4.38], [3.61, 7.53, 8.17], [4.04, 5.2, 3.67], [3.42, 3.43, 5.52], [4.32, 5.0, 8.62], [3.32, 8.89, 2.81], [7.33, 10.12, 7.85], [1.54, 1.64, 4.8], [0.22, 8.5, 6.68], [8.46, 5.49, 8.46], [0.71, 7.51, 10.82], [0.91, 7.62, 4.24], [3.37, 10.32, 0.57], [2.23, 0.2, 2.75], [10.58, 5.54, 7.08], [1.09, 10.21, 4.86], [4.87, 7.42, 10.93], [2.73, 10.03, 8.18], [6.47, 7.8, 8.72], [2.0, 5.82, 7.29], [5.94, 3.99, 5.23], [6.7, 1.03, 9.46], [3.93, 2.89, 2.5], [10.33, 2.52, 3.46], [2.81, 8.54, 5.89], [9.28, 5.02, 11.07], [7.58, 3.43, 9.58], [5.99, 7.61, 3.8], [7.61, 10.01, 1.77], [5.05, 9.29, 6.96], [8.03, 2.49, 4.9], [8.35, 10.31, 10.3], [5.58, 2.72, 11.12], [8.88, 0.34, 3.57], [1.75, 3.97, 3.53], [7.2, 7.99, 6.2], [0.81, 4.07, 8.79], [7.65, 4.51, 3.2], [4.36, 5.89, 6.17], [0.25, 10.1, 10.2], [3.57, 0.16, 5.14]], "Si": [[1.87, 3.18, 4.92], [3.58, 5.99, 7.66], [7.53, 4.02, 4.69], [6.52, 8.8, 7.43], [3.13, 4.25, 2.59], [0.19, 8.95, 0.15], [7.82, 11.12, 8.99], [8.3, 9.36, 0.47], [1.2, 8.64, 5.43], [7.01, 2.25, 10.6], [9.99, 1.68, 7.39], [1.15, 2.5, 9.28], [2.56, 9.94, 1.88], [2.18, 0.19, 4.4], [0.84, 4.73, 7.32], [3.48, 8.94, 7.32], [9.39, 1.68, 4.39], [6.29, 7.31, 10.29], [7.39, 10.93, 3.14], [8.13, 4.9, 10.0], [9.16, 4.74, 7.22], [4.46, 4.64, 5.12], [7.26, 8.26, 4.51]]}}, "density": {"method": "The volume that VASP's r²SCAN+rVV10 gave after the learned potential's quench.", "known_error": "It was 4% from the measured density (root mean square) in 45 oxide glasses and dense films.", "g_per_cm3": 2.48}, "thermal_conductivity": {"method": "Calculated by the harmonic theory of Allen and Feldman, in r²SCAN+rVV10 without spin, by our plane-wave PAW DFT code. That relaxed the cell's atoms again at its volume, to 0.003 eV/Å, and found its force constants by perturbation theory, at 500 eV and Γ. They were interpolated to 4×4×4 wavevectors, with the long-ranged forces of the Born charges. A mode's diffusivity sums its couplings to the others by the heat flux, and we gave that sum's delta function a Gaussian's standard deviation of 1.1 meV, which is four spacings of the lower half of the modes. The modes have Bose–Einstein statistics, and the structure is frozen at every temperature. Anharmonicity, the long free paths of sound waves, any electrons' heat and a film's interfaces are left out.", "known_error": "It usually reads low, and it failed its check on films. For about 55 bulk oxide glasses at room temperature, it gave a median 0.8 of the measured value, and 0.65 to 1.1 for eight in ten. About a quarter of those were measured as diffusivities, which we multiplied by our own heat capacities. For 19 oxide and nitride films the median was 0.8 too, but that range was 0.5 to 1.6, and it predicted the changes between one laboratory's films no better than assuming none. In–Zn and In–Ga–Zn oxides read 0.45 to 0.75, and no oxide of Hf or Zr could be checked. Other temperatures are nearly unchecked, and the cold values can be much lower still, as Si₃N₄'s was at 100 K.", "at_300_k_w_per_m_k": 0.834, "along_x_y_and_z_at_300_k_w_per_m_k": [0.836, 0.774, 0.894], "by_temperature_w_per_m_k": {"100 K": 0.473, "150 K": 0.626, "200 K": 0.722, "250 K": 0.788, "300 K": 0.834, "400 K": 0.897, "500 K": 0.935, "600 K": 0.96}}, "dielectric_response": {"method": "Perturbation theory in r²SCAN+rVV10 by our DFT code, on a shifted 2×2×2 mesh, with the ions' part from the harmonic modes at Γ. One soft mode can dominate that part in a cell.", "known_error": "These weren't themselves checked against measurements. In 356 oxide cells both constants were a median 2% above those of a method in VASP, whose static constant erred by about 25% against measured oxides. That one was 1.6 to 1.8 times too high for five of nine films with much La or Zr, and only 0.4 to 0.6 of the four highest measured constants, those of Nb₂O₅, SrTa₂O₆, LaLuO₃ and a bismuth borate.", "electronic_dielectric_constant": 2.28, "static_dielectric_constant": 6.69, "mean_born_charges_e": {"Na": 1.05, "O": -1.61, "Si": 3.0}}, "run_times": ["r²SCAN+rVV10 relaxation, perturbation theory with a field and Allen–Feldman sums in our DFT code (102 atoms): 582 s on 16 vCPUs (AMD EPYC)."]}